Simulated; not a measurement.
{"material": "amorphous Si₀.₇Al₀.₃O₁.₈₅ on monolayer MoS₂", "family": "amorphous insulators on monolayer channels", "design": {"channel": "MoS2", "host": "Si", "guest": "Al", "share": 0.3, "nitrogen": 0}, "what": "band alignment of amorphous Si₀.₇Al₀.₃O₁.₈₅ and monolayer MoS₂, as the mean of 16 stacks", "method": "A stack is periodic, with one perfect trigonal prismatic sheet of 12 formula units between the two faces of a film of the insulator. The film was melted and quenched alone by the learned potential PET-MAD, with every mass set to 25 u, and four hydrogens on each face, which extra anions balance (two H₂O in an oxide). Restraints kept it within 21 Å, the anions apart, and each hydrogen on an anion near its face. That potential, with D3's dispersion, laid the sheet on the film and set the stack's height. Then r²SCAN+rVV10 relaxed its atoms for up to about eight steps at Γ, and r²SCAN at one other k-point lined up the sheet and the film's middle by the potentials at their atoms. The insulator's edges are medians over 6 cells of the glass alone, which PET-MAD quenched and r²SCAN relaxed. They are from PBE0 with 1/ε∞ of exact exchange, in one snapshot of PET-MAD's zero-point and 300 K vibrations. The sheet is cut from the 2H crystal, as r²SCAN+rVV10 relaxes that. Its edges are the free sheet's in HSE06, each moved as spin–orbit coupling moves r²SCAN's. The code is our DFT code, but for the crystal, the spin–orbit shifts and the glass's ε∞, which are VASP's. The optical permittivity is from r²SCAN in VASP.", "check_against_measurements": {"summary": "This method failed its check, against 20 barriers for holes by photoemission on MoS₂ and WS₂ of one or more layers. A change of insulator was 1.31 eV off (root mean square), where 0.5 was allowed and predicting no change gives 1.28. The values were 1.0 eV off, and the worst, one each of TiO₂ and ZnO, 2.5 eV. Three changes of channel on silica were 0.95 eV off, against 0.57. Six conduction edges by internal photoemission were from 0.4 eV too low to 1.4 eV too high. These figures are from before hydrogen was tethered to the anions in the melt. The channel's gap, which the barrier for electrons subtracts, is unchecked, as are the density, the permittivity and the bonds.", "properties": {}}, "caveats": ["The barriers rest on the dipoles of the film's faces, which the potential and the assumed amount of hydrogen set, and the standard errors leave that out. The potential feels no long-range field, and nothing keeps a film unpolarised. So a stack's barriers are for the film's middle, between faces whose own can differ by 2 eV. An insulator that is grown on a sheet may meet it quite differently, and its screening of the sheet's gap isn't included.", "A stack has a gap if r²SCAN gives it over 0.3 eV at its one k-point. The others are averaged in, and the mean is unsound if they are the majority.", "By our own rule, a cell is partly crystallised if its cations' strongest Bragg peak is over half a perfect crystal's. Glassy ones have 0.15 to 0.4 of it, and some lie between.", "The hybrid's gaps of these glasses can miss those of real films by about 2 eV either way. Silica's is 9.9 eV against a measured 8.9 (Afanas'ev and Stesmans, 2000).", "The quick quench leaves defects in some films, such as molecules of water, or silicon with under four anions."], "against_photoemission": "This very pair wasn't compared. In the check's SiO₂ on monolayer MoS₂, the insulator's conduction edge over the channel's valence edge is 1.41 eV above one group's measured value. In the check's SiO₂ on multilayer MoS₂, the insulator's conduction edge over the channel's valence edge is 0.97 eV above one group's measured value. This design may miss by another amount.", "percent_of_stacks_with_a_gap": 93.75, "channel_gap_ev": 2.088, "values": {"electron_barrier_ev": 3.076, "hole_barrier_ev": 3.774, "insulator_gap_ev": 8.938, "density_g_cm3": 2.286, "optical_permittivity": 2.199}, "standard_errors_of_sampling": {"electron_barrier_ev": 0.172, "hole_barrier_ev": 0.19, "insulator_gap_ev": 0.065, "density_g_cm3": 0.044, "optical_permittivity": 0.028}, "standard_deviation_between_stacks_ev": 0.638, "with_the_glass_edges_from": {"r2scan": {"electron_barrier_ev": 1.983, "hole_barrier_ev": 1.166}, "hse06": {"electron_barrier_ev": 2.205, "hole_barrier_ev": 2.031}, "dielectric_dependent_pbe0_at_rest": {"electron_barrier_ev": 3.274, "hole_barrier_ev": 3.869}}, "partly_crystallised_but_counted_with_the_rest": {"stacks": "0 of 16", "cells_of_the_glass": "0 of 6"}, "estimate_for_four_sheets": {"how": "No such stack was calculated. Four free sheets' edges are placed by the potentials at their outermost sheet's atoms, in the monolayer's line-up. They are from a 6×6 k-mesh, which can widen the gap by about 0.1 eV.", "electron_barrier_ev": 3.084, "hole_barrier_ev": 4.314, "channel_gap_ev": 1.541}, "definitions": "The barrier for holes is the channel's valence edge less the insulator's, and that for electrons is the insulator's conduction edge less the channel's. By our own rule, the glass's valence edge passes over one filled level for every 20 anions, which in oxides usually puts it 0.2 to 0.7 eV under the highest, and with nitrogen can put it further. Its conduction edge passes over up to as many empty levels that are spread over fewer than ten atoms.", "run_times": ["r²SCAN and HSE06 on the channel in our DFT code, 2 runs (3 to 12 atoms): 8 to 30 s each on 16 vCPUs (AMD EPYC, Intel Xeon).", "melt, quench and vibrations of the glass with PET-MAD, 6 runs (114 atoms): 998 to 3,211 s each on 4 vCPUs (AMD EPYC, Intel Xeon).", "r²SCAN relaxation of the glass in our DFT code, 6 runs (114 atoms): 89 to 119 s each on 16 vCPUs (AMD EPYC).", "levels of the glass in our DFT code, once with HSE06 and twice with dielectric-dependent PBE0, 6 runs (114 atoms): 182 to 553 s each on 16 vCPUs (AMD EPYC).", "melt and quench of the film with PET-MAD, 16 runs (143 atoms): 2,276 to 3,042 s each on 4 vCPUs (AMD EPYC).", "relaxation of the sheet on the film with PET-MAD and D3, 16 runs (179 atoms): 385 to 2,686 s each on 4 vCPUs (AMD EPYC).", "r²SCAN+rVV10 relaxation of the stack in our DFT code, 16 runs (179 atoms): 62 to 176 s each on 16 vCPUs (AMD EPYC, Intel Xeon)."]}